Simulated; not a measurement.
{"formula": "Tl2CaHgF6", "space_group": "P-1", "property": "band gap", "method": {"name": "HSE06, without phonons or spin–orbit coupling, but for the values that name the coupling", "program": "dft"}, "notes": ["The change that spin–orbit coupling makes to the gap is from HSE06 made self-consistent with it.", "In our tests on five halides of Tl or Pb, HSE06's gap with the coupling was 0.4 to 1.0 eV narrower than the measured one.", "Coordinates of k are in the reciprocal axes of the conventional cell."], "values": {"band_gap_eV": 4.35, "gap_type": "direct", "valence_top_at": "zone-boundary point k = (0, 0.5, −0.5)", "conduction_bottom_at": "zone-boundary point k = (0, 0.5, −0.5)", "least_direct_gap_eV": 4.35, "band_gap_with_spin_orbit_eV": 4.27, "least_direct_gap_with_spin_orbit_eV": 4.27}, "structure": {"cell": {"a": 6.255, "b": 6.262, "c": 6.28, "alpha": 89.27, "beta": 60.55, "gamma": 60.12}, "sites": [["Tl", "2i", 0.4908, 0.2635, 0.7645], ["Ca", "1a", 0, 0, 0], ["Hg", "1g", 0, 0.5, 0.5], ["F", "2i", 0.0092, 0.2934, 0.1893], ["F", "2i", 0.0581, 0.1736, 0.6784], ["F", "2i", 0.4911, 0.7104, 0.8035]], "relaxed_in": "r²SCAN", "starting_structure": "a calculated one from the Alexandria database"}, "ground_state": {"method": "r²SCAN", "program": "dft", "energy_above_hull_meV_per_atom": 43, "band_gap_eV": 3.53, "band_gap_with_spin_orbit_eV": 3.45, "magnetic_order": "none"}, "notes_on_the_results": {"notes": ["The remaining notes are on the crystal's structure and ground state.", "The crystal's relaxation began in space group P1 with 10 atoms in the primitive cell, and ended within 0.03 Å of the higher symmetry of space group P-1."], "on_the_method": {"known_error": "In our tests on ten ionic halides to which it gave 4 to 6 eV, HSE06 was 1.1 to 2.6 eV narrower than the measured band gap."}}, "run_times": {"this_property": ["HSE06 single point with band energies, 2 runs (10 atoms, 3×3×3 k-mesh): 8 s (bands at 1 k-point) and 22 s (bands at 8 k-points) on 16 vCPUs (Intel Xeon).", "HSE06+SOC single point with band energies (10 atoms, 3×3×3 k-mesh, bands at 1 k-point): 1.8 min on 16 vCPUs (Intel Xeon).", "Together these used 37 vCPU-minutes."]}}